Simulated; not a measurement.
{"material": "P4/mmm BaNb₇O₉(001) on Cmcm HfGe₂(010)", "family": "joints between two conductors", "design": {"substrate": "HfGe2", "film": "BaNb7O9", "fit": 1}, "method": "One abrupt interface between two stoichiometric slabs in vacuum, at 0 K, with the film strained to the substrate. Indices are on the axes of each space group's standard setting. Each crystal was relaxed beforehand in r²SCAN+rVV10 in VASP. The learned potential PET-MAD ranked its faces and endings, and with D3 chose the arrangement, and but for magnetic metals and some other magnets set the film's thinning and inner displacements and each slab's far face, which DFT holds as they are. r²SCAN+rVV10 in our DFT code (PAW, 480 eV, dipole correction) relaxed up to 6 Å on each side of the interface, and the same atoms of each slab alone, for up to three pairs of endings. The values are those of the pair with the highest work of separation less the cost of its two cuts, which is the potential's less what the bare slabs gain in DFT.", "check_against_measurements": {"summary": "The works were compared with published values for 30 pairs. The 6 pairs of solid elements, whose values rest on estimated surface energies, were 0.27 J/m² off (root mean square), but the 24 of a metal on a carbide, nitride or boride, mostly measured as liquid drops and then raised by 28% (the median by which the solid metals' calculated surface energies exceed their liquids' measured surface tensions), were 1.3 J/m² too high on average, and their differences hardly beat predicting none (1.15 against 1.26 J/m²). The work functions of 41 faces, nearly all of elements, were 0.31 eV off, and 0.11 eV too low on average. Works between other compounds, and the distance, are unchecked. About a fifth of the library was added after this comparison: most of its magnets, ordered alloys and semimetals, every crystal of over 24 atoms, and those with Pr, Nd or a noble gas.", "properties": {"work of separation": {"bar": "missed, with an error in a change of 1.18 J/m², against a bar of 0.45 and 1.44 for predicting no change", "least_change_taken_as_resolved": "1.45 J/m²"}, "contact potential": {"bar": "missed, with an error in a change of 0.41 eV, against a bar of 0.30 and 0.82 for predicting no change", "least_change_taken_as_resolved": "0.45 eV"}}}, "warnings": ["Nothing tests how far the two crystals would react in time, or whether this interface could be grown. Other faces, endings or oxygen contents can give very different values."], "substrate": {"formula": "HfGe2", "space_group": "Cmcm", "lattice_lengths_A": [3.78, 14.938, 3.733], "face": "(010)", "cells_in_the_ending": 1, "outer_planes_before_relaxing": "Hf, Ge at 0.7 Å, Ge at 2.5 Å", "on_the_relaxed_bare_face": "each element's outermost atom lies at a depth of 0.0 Å for Ge and 0.2 Å for Hf", "bare_work_function_eV": 3.85}, "film": {"formula": "BaNb7O9", "space_group": "P4/mmm", "lattice_lengths_A": [4.191, 4.191, 12.408], "face": "(001)", "cells_in_the_ending": 1, "outer_planes_before_relaxing": "NbO₂, Nb₂O at 2.1 Å", "on_the_relaxed_bare_face": "each element's outermost atom lies at a depth of 0.0 Å for O, 0.1 Å for Nb and 10.2 Å for Ba", "note": "The lattice lengths are the unstrained crystal's, and the bare levels the strained film's.", "bare_work_function_eV": 3.04}, "fit": "4 cells of BaNb₇O₉(001) on 5 of HfGe₂(010), with [010] along [10-2], in 70.5 Å² and 128 atoms; the film is strained by +0.8% and −0.4% in the plane and +0.0% along its normal", "values": {"work_of_separation_J_per_m2": 1.64, "shortest_distance_across_A": 2.15, "contact_potential_eV": -0.81}, "standard_errors": {"work_of_separation_J_per_m2": 0.15, "contact_potential_eV": 0.72, "shortest_distance_across_A": 0.27}, "definitions": {"work_of_separation_J_per_m2": "The energy to part the interface into two relaxed slabs, with the film still strained.", "shortest_distance_across_A": "The shortest distance between an atom of the substrate and one of the film.", "contact_potential_eV": "The film's work function less the substrate's, on the bare faces that join.", "standard_errors": "Rough allowances for tied endings, a field in a slab, charge in r²SCAN's bands or a semimetal's gap on the k-mesh. They aren't statistical, and leave out the method's own error."}, "search": ["the learned potential PET-MAD, with D3's dispersion, relaxed 32 placings of 4 pairs of endings, and has a work of separation of 1.41 J/m² for this one", "HfGe₂ ends, before relaxing and in one cell of its face, in Hf, Ge at 0.7 Å, Ge at 2.5 Å", "BaNb₇O₉ ends, before relaxing and in one cell of its face, in NbO₂, Nb₂O at 2.1 Å"], "other_endings": ["in the same DFT with HfGe₂ ending in Ge₂, Hf at 2.2 Å, Ge at 2.9 Å, which ranks 0.31 J/m² behind: contact potential −2.25 eV and work of separation 1.34 J/m², with a bare work function of 5.29 eV for HfGe₂ and Nb–Ge nearest across (its joined cell's furthest atom, of Nb, moved 0.68 Å)", "in the same DFT with HfGe₂ ending in Ge₂, Hf at 2.2 Å, Ge at 2.9 Å and BaNb₇O₉ ending in BaO, NbO₂ at 2.0 Å, which ranks 0.52 J/m² behind: contact potential −4.08 eV and work of separation 1.14 J/m², with a bare work function of 5.29 eV for HfGe₂, a bare work function of 1.21 eV for BaNb₇O₉ and Ba–Ge nearest across (its joined cell's furthest atom, of Ge, moved 0.23 Å)", "another pair of endings ties with the first, in this ranking or in the potential's alone, so its values could have come first"], "bonding": "shortest distance across 2.15 Å (O–Hf, the film's atom first); contacts within 1.17 times their covalent radii and 0.7 Å of both atoms' shortest: O–Hf 11.3 per nm² at 2.15–2.26 Å, Nb–Ge 5.7 per nm² at 2.82–2.85 Å, Nb–Hf 5.7 per nm² at 2.90 Å", "structure": {"cell_A": [[-7.466, 3.78, 0.0], [-3.733, -7.559, 0.0], [0.0, 0.0, 38.4]], "symbols": "Ge Ge Hf Ge Ge Hf Ge Ge Hf Ge Ge Hf Ge Ge Hf Ge Ge Hf Ge Ge Hf Ge Ge Hf Ge Ge Hf Ge Ge Hf Ge Ge Hf Ge Ge Hf Ge Ge Hf Ge Ge Hf Ge Ge Hf Ge Ge Hf Ge Ge Hf Ge Ge Hf Ge Ge Hf Ge Ge Hf Ba O O O Nb Nb Nb O Nb O O O Nb Nb Nb O O Ba O O O Nb Nb Nb O Nb O O O Nb Nb Nb O O Ba O O O Nb Nb Nb O Nb O O O Nb Nb Nb O O Ba O O O Nb Nb Nb O Nb O O O Nb Nb Nb O O", "substrate_atoms": 60, "positions_from_the_learned_potential_A": [[-6.53, -1.88, 6.59], [-4.66, 0.01, 6.61], [-4.67, -1.89, 8.9], [-6.53, -0.0, 9.26], [-4.67, -3.78, 11.16], [-6.53, -1.89, 11.85], [-6.53, -0.0, 14.0], [-4.67, -1.89, 14.01], [-4.67, -0.02, 16.14], [-6.56, -1.88, 16.84], [-4.93, -1.78, 18.78], [-6.71, -3.95, 19.09], [-6.53, 1.9, 6.59], [-8.4, -3.77, 6.61], [-4.67, 1.89, 8.9], [-10.27, -3.78, 9.26], [-4.67, 0.0, 11.16], [-6.53, 1.89, 11.85], [-10.27, -3.78, 14.0], [-4.67, 1.89, 14.01], [-8.4, -3.78, 16.12], [-6.51, 1.88, 16.84], [-4.76, 1.58, 18.75], [-6.54, -0.0, 20.46], [-2.8, -1.88, 6.59], [-0.93, 0.01, 6.61], [-8.4, 1.89, 8.9], [-2.8, -0.0, 9.26], [-8.4, 0.0, 11.16], [-2.8, -1.89, 11.85], [-2.8, -0.0, 14.0], [-8.4, 1.89, 14.01], [-0.93, -0.02, 16.16], [-2.8, -1.89, 16.9], [-8.14, 1.77, 18.78], [-3.01, -3.65, 19.09], [-6.53, -5.66, 6.59], [-4.66, -3.77, 6.61], [-4.67, -5.67, 8.9], [-6.53, -3.78, 9.26], [-0.93, 0.0, 11.16], [-6.53, -5.67, 11.85], [-6.53, -3.78, 14.0], [-4.67, -5.67, 14.01], [-4.67, -3.76, 16.16], [-6.56, -5.7, 16.9], [-4.67, -5.67, 18.67], [-2.6, -0.14, 19.09], [-2.8, -5.66, 6.59], [-8.4, 0.01, 6.61], [-8.4, -1.89, 8.9], [-2.8, -3.78, 9.26], [-8.4, -3.78, 11.16], [-10.27, -1.89, 11.85], [-2.8, -3.78, 14.0], [-8.4, -1.89, 14.01], [-8.4, 0.01, 16.14], [-10.24, -1.86, 16.9], [-8.31, -1.59, 18.75], [-10.1, -3.61, 19.09], [-2.8, -1.89, 31.7], [-3.74, 0.94, 31.81], [-4.67, -0.95, 29.87], [-1.87, -0.0, 29.87], [-3.74, 0.94, 29.76], [-4.67, -0.95, 27.77], [-1.87, -0.0, 27.77], [-2.8, -1.89, 27.69], [-3.72, 0.95, 25.74], [-4.65, -0.96, 25.68], [-1.87, 0.02, 25.59], [-2.81, -1.89, 23.61], [-4.69, -1.01, 23.58], [-1.87, -0.01, 23.44], [-3.78, 1.16, 21.43], [-4.83, -0.72, 21.54], [-2.06, -0.03, 21.28], [-6.54, 0.0, 31.7], [-7.47, 2.83, 31.81], [-8.4, 0.94, 29.87], [-5.6, 1.89, 29.87], [-7.47, 2.83, 29.76], [-8.4, 0.94, 27.77], [-5.6, 1.88, 27.77], [-6.54, -0.0, 27.69], [-7.48, 2.86, 25.58], [-8.43, 0.95, 25.67], [-5.6, 1.91, 25.67], [-6.54, -0.0, 23.71], [-8.38, 1.0, 23.58], [-5.68, 1.92, 23.56], [-7.66, 2.76, 21.48], [-8.25, 0.72, 21.53], [-5.81, 1.73, 21.51], [-4.67, -5.67, 31.7], [-5.61, -2.84, 31.81], [-6.54, -4.73, 29.87], [-3.74, -3.78, 29.87], [-5.6, -2.84, 29.76], [-6.54, -4.73, 27.77], [-3.73, -3.78, 27.77], [-4.67, -5.67, 27.69], [-5.59, -2.87, 25.58], [-6.52, -4.74, 25.58], [-3.74, -3.81, 25.59], [-4.67, -5.67, 23.51], [-6.49, -4.62, 23.42], [-3.73, -3.79, 23.45], [-5.41, -2.76, 21.49], [-6.58, -4.5, 21.25], [-3.54, -3.75, 21.28], [-8.4, -3.78, 31.7], [-9.34, -0.95, 31.81], [-10.27, -2.84, 29.87], [-7.47, -1.89, 29.87], [-9.34, -0.95, 29.76], [-10.27, -2.84, 27.77], [-7.47, -1.89, 27.77], [-8.4, -3.78, 27.69], [-9.35, -0.96, 25.73], [-10.29, -2.82, 25.58], [-7.48, -1.92, 25.67], [-8.4, -3.78, 23.58], [-10.33, -2.96, 23.42], [-7.39, -1.93, 23.56], [-9.29, -1.16, 21.43], [-10.23, -3.05, 21.25], [-7.26, -1.74, 21.51]], "relaxed_positions_A": [[-6.53, -1.88, 6.59], [-4.66, 0.01, 6.61], [-4.67, -1.89, 8.9], [-6.53, -0.0, 9.26], [-4.67, -3.78, 11.16], [-6.53, -1.89, 11.85], [-6.53, 0.0, 14.0], [-4.67, -1.89, 14.01], [-4.67, -0.02, 16.15], [-6.56, -1.89, 16.93], [-4.87, -1.79, 18.84], [-6.68, -3.94, 19.17], [-6.53, 1.9, 6.59], [-8.4, -3.77, 6.61], [-4.67, 1.89, 8.9], [-10.27, -3.78, 9.26], [-4.67, 0.0, 11.16], [-6.53, 1.89, 11.85], [-10.27, -3.78, 14.0], [-4.67, 1.89, 14.01], [-8.4, -3.78, 16.11], [-6.51, 1.89, 16.93], [-4.75, 1.64, 18.79], [-6.53, -0.0, 20.45], [-2.8, -1.88, 6.59], [-0.93, 0.01, 6.61], [-8.4, 1.89, 8.9], [-2.8, -0.0, 9.26], [-8.4, 0.0, 11.16], [-2.8, -1.89, 11.85], [-2.8, 0.0, 14.0], [-8.4, 1.89, 14.01], [-0.91, 0.01, 16.15], [-2.8, -1.89, 16.87], [-8.19, 1.79, 18.84], [-2.96, -3.66, 19.12], [-6.53, -5.66, 6.59], [-4.66, -3.77, 6.61], [-4.67, -5.67, 8.9], [-6.53, -3.78, 9.26], [-0.93, 0.0, 11.16], [-6.53, -5.67, 11.85], [-6.53, -3.78, 14.0], [-4.67, -5.67, 14.01], [-4.69, -3.79, 16.15], [-6.57, -5.7, 16.86], [-4.67, -5.67, 18.62], [-2.64, -0.12, 19.12], [-2.8, -5.66, 6.59], [-8.4, 0.01, 6.61], [-8.4, -1.89, 8.9], [-2.8, -3.78, 9.26], [-8.4, -3.78, 11.16], [-10.27, -1.89, 11.85], [-2.8, -3.78, 14.0], [-8.4, -1.89, 14.01], [-8.39, 0.02, 16.15], [-10.23, -1.86, 16.86], [-8.32, -1.65, 18.79], [-10.12, -3.62, 19.17], [-2.8, -1.88, 31.7], [-3.74, 0.94, 31.81], [-4.67, -0.94, 29.88], [-1.87, 0.0, 29.88], [-3.73, 0.95, 29.76], [-4.67, -0.95, 27.77], [-1.86, -0.0, 27.77], [-2.8, -1.89, 27.69], [-3.73, 0.97, 25.61], [-4.67, -0.93, 25.69], [-1.88, -0.0, 25.6], [-2.8, -1.89, 23.55], [-4.65, -0.93, 23.6], [-1.91, 0.03, 23.46], [-3.78, 1.2, 21.44], [-4.85, -0.7, 21.59], [-2.1, -0.03, 21.31], [-6.54, 0.01, 31.7], [-7.47, 2.83, 31.81], [-8.4, 0.95, 29.88], [-5.6, 1.89, 29.88], [-7.47, 2.84, 29.76], [-8.4, 0.94, 27.77], [-5.6, 1.89, 27.77], [-6.53, 0.0, 27.69], [-7.49, 2.83, 25.62], [-8.39, 0.93, 25.69], [-5.61, 1.88, 25.68], [-6.53, -0.0, 23.7], [-8.41, 0.93, 23.6], [-5.61, 1.9, 23.6], [-7.71, 2.75, 21.45], [-8.22, 0.7, 21.59], [-5.83, 1.69, 21.58], [-4.67, -5.66, 31.7], [-5.6, -2.84, 31.81], [-6.54, -4.72, 29.88], [-3.73, -3.78, 29.88], [-5.6, -2.83, 29.76], [-6.54, -4.73, 27.77], [-3.73, -3.78, 27.77], [-4.67, -5.67, 27.69], [-5.58, -2.83, 25.62], [-6.54, -4.71, 25.6], [-3.72, -3.78, 25.6], [-4.67, -5.67, 23.47], [-6.51, -4.68, 23.46], [-3.69, -3.82, 23.46], [-5.35, -2.75, 21.45], [-6.57, -4.47, 21.31], [-3.5, -3.75, 21.31], [-8.4, -3.77, 31.7], [-9.34, -0.95, 31.81], [-10.27, -2.83, 29.88], [-7.47, -1.89, 29.88], [-9.33, -0.94, 29.76], [-10.27, -2.84, 27.77], [-7.46, -1.89, 27.77], [-8.4, -3.78, 27.69], [-9.34, -0.97, 25.61], [-10.26, -2.85, 25.6], [-7.45, -1.89, 25.68], [-8.4, -3.78, 23.55], [-10.29, -2.88, 23.46], [-7.45, -1.9, 23.6], [-9.28, -1.2, 21.44], [-10.22, -3.1, 21.31], [-7.24, -1.69, 21.58]], "largest_force_eV_per_A": 0.057}, "run_times": ["structure search with the learned potential PET-MAD and D3 (128 atoms): 319 s on 16 vCPUs (AMD EPYC).", "r²SCAN+rVV10 relaxation of a slab in our DFT code, 7 runs (60 to 128 atoms): 109 to 967 s each on 16 vCPUs (Intel Xeon).", "r²SCAN+rVV10 single point of a slab in our DFT code, 7 runs (60 to 128 atoms): 53 to 581 s each on 16 vCPUs (Intel Xeon)."]}